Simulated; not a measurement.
{"formula": "DyNiBi", "space_group": "F-43m", "property": "self-trapping of a carrier as a small polaron", "of": {"carrier": "electron"}, "method": {"name": "r²SCAN supercell at one k-point, searched from several distortions in PBEsol, with the carrier's self-interaction avoided by taking its energy from an orbital of the distorted, neutral cell and its forces from a run with a twentieth of it", "program": "VASP 6.6.1, with our DFT code for the permittivities", "known_error": "In 34 cases in oxides and halides, of which only three were free holes, it agreed with measurement on whether a carrier traps itself."}, "notes": ["The values leave out spin–orbit coupling.", "The remaining notes are on the crystal's structure and ground state.", "Dy is calculated as trivalent, with its 4f electrons held in the core, so their moment and levels are left out. Its PAW file is pslibrary's, regenerated with an added f projector that was set by agreement with VASP.", "Without spin–orbit coupling, the gap in r²SCAN of a compound of Pb, Bi or Po can be far wider than the real one, as it is in PbTe and Bi₂Te₃.", "The ground state's values with spin–orbit coupling are our DFT code's without it, plus the changes that VASP finds in r²SCAN, since our DFT code can't add it with our PAW files that hold 4f electrons in the core."], "caution": "The crystal's structure or ground state is in some doubt; see the notes after the results.", "values": {"trapping_energy_eV": 0.0}, "structure": {"cell": {"a": 6.428}, "sites": [["Dy", "4a", 0, 0, 0], ["Ni", "4c", 0.25, 0.25, 0.25], ["Bi", "4b", 0.5, 0.5, 0.5]], "relaxed_in": "r²SCAN", "starting_structure": "a calculated one from the Materials Project"}, "ground_state": {"method": "r²SCAN", "program": "our DFT code", "energy_above_hull_meV_per_atom": 0, "magnetic_order_without_4f_moments": "none"}, "notes_on_the_results": {"notes": ["The supercell has 48 atoms, and its images lie 11.1 Å apart. In that cell, at one mean-value k-point, away from Γ, VASP relaxed two starting distortions with PBEsol, in which none bound the electron, and then the likeliest of them with r²SCAN. In r²SCAN, at that k-point, the undistorted cell's lowest empty orbital is 62% on Ni, 27% on Dy and 11% on Bi, counting only what lies within spheres about the atoms, which would miss much of it if it is s-like.", "No self-trapped electron was found. From the likeliest starting structure it spread too far to count as localised in both functionals, even when the forces that it exerts on the atoms were artificially increased. So the trapping energy is given as 0. A large polaron, wider than the cell, isn't ruled out.", "A starting distortion around a single atom was calculated for Ni and Dy, and for no other element. The ions of Ni are kept low-spin, and the method hasn't been tested on them. The 4f shell of Dy is frozen, so the electron can't go into it here. If it does in the real crystal, it is trapped more deeply.", "The remaining notes are on the crystal's structure and ground state.", "The ground state's band edges weren't searched for again with spin–orbit coupling, so its gap with that may be too wide."]}, "run_times": {"this_property": ["Our DFT code, r²SCAN single point (3 atoms, 5×5×5 k-mesh): 4 s on 4 vCPUs (AMD EPYC).", "Our DFT code, r²SCAN DFPT Γ-point phonons, permittivity and Born charges with their ground state (3 atoms, 7×7×7 k-mesh, 10×10×10 non-uniform k-mesh for the field's response in a reduced basis): 2.0 min on 4 vCPUs (AMD EPYC)."]}}